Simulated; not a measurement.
{"property": "core-level binding energies and their shifts (XPS)", "surface": "bare Al(111)", "species": "SiHCl3 (trichlorosilane), after a reaction on the surface. It is split into Cl2HSi (bonded to the surface's Al) and Cl (bonded to the surface's Al). Within the adsorbate 1 Si–Cl bond opened.", "structure_from": "r²SCAN+rVV10 in our DFT code relaxed it, after a search with a learned potential. That search was for the whole adsorbate and met this product on the way, so other products may lie lower, and the barrier to it wasn't calculated. In that functional it lies at -0.88 eV from the clean slab and the free adsorbate.", "series": ["Core levels of the products of the adsorption of the chlorosilanes on bare Al(111), changing the number of Cl", "Core levels of the products of the adsorption of SiHCl3 on the close-packed faces of bare metals, changing the metal"], "slab": "The slab was cut from the bulk crystal, with 4 atomic layers. The lowest 2 are held at the bulk's places. Here its cell has 64 Al, Si, H and 3 Cl in all, on 1.10 nm², which makes 0.91 of the added species per nm².", "definition": "A binding energy is the energy that takes one electron out of that atom's core shell, with the other electrons relaxed and the nuclei held, as in the main line of an X-ray photoelectron spectrum (XPS). It counts from the Fermi level. For a shift from a gas, the clean face's work function is added. A shift is this line less the other, so that a positive one is a higher binding energy. Its initial-state part is the change in the depth of the shell's Kohn–Sham level without a hole, and its final-state part is the rest, which is negative where the hole is better screened. Satellites, multiplets and vibrations are left out.", "method": "Plane-wave PAW DFT in VASP 6.6.1, in r²SCAN, RPBE and PBEsol, all on that one structure, with a cutoff of 450 eV, real-space projectors, Gaussian smearing of 0.15 eV, a Γ-centred 3×3 mesh, and the Coulomb kernel cut off across the vacuum. The PAW files are Al_GW, Si_GW, H and Cl_GW. Each energy is the difference of two self-consistent total energies, with and without the hole (ΔSCF). The hole is spherical and has no spin, and the rest of the core is frozen. The runs have no spin. The electron goes to the Fermi level. Our own classical correction, for a charge and its mirror image with the calculated dipole, takes out the repulsion of the hole's periodic images. Charges are Bader's, from critic2, and count the hole's own. They're only a rough guide to a shift, since a hole makes its atom's basin swell, and the border between two atoms of one element moves easily. So a species' gain of Bader electrons overstates what the hole draws from the slab, most of all where its atom is bonded to the surface. A bond here is a distance within about 0.4 Å of the sum of two covalent radii. For H that is 0.3 Å, so a line's fragment may be named without an H that bridges to the surface.", "scale": "The calculation gives only differences, so each functional is made to match one measured line of each element, which no shift depends on: Si 2p3/2 at 107.1 eV in SiH4 gas (our estimate from the 107.3 eV that Ozaki et al., 2016 give for Si 2p, which we take for the doublet's centre); Cl 2p3/2 at 207.39 eV in HCl gas (as given by Beach, 1985); Al 2p3/2 at 72.7 eV from the Fermi level in aluminium (as given by Preobrajenski et al., 2021).", "known_errors": "Our lab check was on faces of metals, clean and with atoms or small molecules. r²SCAN missed 19 measured shifts of the substrate's own top atoms by 0.07 eV on average, or 20% of their mean size (RPBE by 0.06 eV and PBEsol by 0.06 eV), and by 0.1 at most, and had the right sign in 15 of the 15 of 0.2 eV or more. It missed 34 binding energies by 0.20 eV on average, or 0.05% (RPBE by 0.26 eV and PBEsol by 0.27 eV), and by 0.7 at most. In a change of those from one species or surface to another it missed by 0.29 eV, or 23% of the changes' mean size. That met our own marks. It had no case like this one, with such a species on this sort of substrate, so these values' errors may be larger. On the molecules by which we chose the PAW files, r²SCAN's shifts differed on average from those of all-electron PySCF, whose whole core relaxes, by 0.18 eV for Si (7%; 6 molecules; 0.11 eV in the final-state part alone), 0.09 eV for Cl (3%; 7 molecules; 0.03 eV in the final-state part alone) and 0.15 eV for Al (6%; 6 molecules; 0.09 eV in the final-state part alone). In tests on Al, Cu or Ru, a line moved by 0.02 eV on average and 0.07 at most with the holes twice as far apart, at the same coverage (6 holes, in PBEsol); by 0.01 eV on average and 0.02 at most with a finer k-mesh (6 holes, in PBEsol); by 0.04 eV on average and 0.14 at most with a cutoff of 600 eV and exact projectors (6 holes, in r²SCAN). At the top of a tall species the holes' distance moved one by 0.11 eV. No thicker slab of a metal was tested. No shift of a surface species from a free molecule was checked against measurements, and such a one also has the error of the face's vacuum level. The lines are for this coverage, and include the field of the species in the other cells. In three PBEsol tests outside metals, a quarter of the coverage moved a line by 0.14 to 0.37 eV, or 14 to 27% of the species' change to the vacuum level. A line also depends on its structure: bonds 0.02 Å shorter moved one molecule's Hf 4f by 0.22 eV.", "substrate": {"about": "Its own lines are of a hole in a supercell of 64 atoms of the bulk crystal, at the slab's calculated lattice. The scales' crystals have lattices of their own, so even a pure metal's line can differ a little from the one that sets its scale.", "binding_energy_eV": {"Al 2p3/2": {"r²SCAN": 72.65, "RPBE": 72.64, "PBEsol": 72.64}}, "clean_face's_work_function_eV": {"r²SCAN": 4.07, "RPBE": 3.97, "PBEsol": 4.1}, "work_function_with_the_species_in_r²SCAN_eV": 4.73}, "lines": [{"line": "Si 2p3/2", "atom": "Si1", "which_is": "Si in Cl2HSi, bonded to H and 2 Cl, and to Al of the surface", "atoms_like_it_with_itself": 1, "bond_lengths_ang": {"H": [1.48], "Cl": [2.08, 2.19], "surface Al": [2.49]}, "height_over_the_clean_face's_outermost_heavy_atom_ang": 2.6, "binding_energy_eV": {"r²SCAN": 101.06, "RPBE": 101.01, "PBEsol": 101.06}, "shifts": [{"from": "free SiHCl3's Si bonded to H and 3 Cl", "eV": {"r²SCAN": -4.42, "RPBE": -4.34, "PBEsol": -4.22}, "initial-state_part_in_r²SCAN_eV": -1.57, "final-state_part_in_r²SCAN_eV": -2.85}], "in_r²SCAN": {"bader_charge_without_and_with_the_hole_e": [1.43, 0.97], "species'_gain_of_bader_electrons_with_the_hole": 0.64, "correction_for_the_hole's_images_already_included_eV": -0.02}}, {"line": "Cl 2p3/2", "atom": "Cl2", "which_is": "Cl, bonded to Al of the surface", "atoms_like_it_with_itself": 1, "bond_lengths_ang": {"surface Al": [2.2]}, "height_over_the_clean_face's_outermost_heavy_atom_ang": 2.6, "binding_energy_eV": {"r²SCAN": 198.15, "RPBE": 198.18, "PBEsol": 198.25}, "shifts": [{"from": "free SiHCl3's Cl bonded to Si", "eV": {"r²SCAN": -4.38, "RPBE": -4.37, "PBEsol": -4.24}, "initial-state_part_in_r²SCAN_eV": -1.65, "final-state_part_in_r²SCAN_eV": -2.73}], "in_r²SCAN": {"bader_charge_without_and_with_the_hole_e": [-0.82, -0.1], "species'_gain_of_bader_electrons_with_the_hole": 0.37, "correction_for_the_hole's_images_already_included_eV": -0.03}}, {"line": "Cl 2p3/2", "atom": "Cl3", "which_is": "Cl in Cl2HSi, bonded to Si, and to Al of the surface", "atoms_like_it_with_itself": 1, "bond_lengths_ang": {"Si": [2.19], "surface Al": [2.6]}, "height_over_the_clean_face's_outermost_heavy_atom_ang": 2.7, "binding_energy_eV": {"r²SCAN": 199.43, "RPBE": 199.4, "PBEsol": 199.44}, "shifts": [{"from": "free SiHCl3's Cl bonded to Si", "eV": {"r²SCAN": -3.11, "RPBE": -3.14, "PBEsol": -3.05}, "initial-state_part_in_r²SCAN_eV": -0.33, "final-state_part_in_r²SCAN_eV": -2.78}], "in_r²SCAN": {"bader_charge_without_and_with_the_hole_e": [-0.81, -0.13], "species'_gain_of_bader_electrons_with_the_hole": 0.45, "correction_for_the_hole's_images_already_included_eV": -0.03}}, {"line": "Cl 2p3/2", "atom": "Cl4", "which_is": "Cl in Cl2HSi, bonded to Si", "atoms_like_it_with_itself": 1, "bond_lengths_ang": {"Si": [2.08]}, "height_over_the_clean_face's_outermost_heavy_atom_ang": 3.5, "binding_energy_eV": {"r²SCAN": 199.32, "RPBE": 199.29, "PBEsol": 199.31}, "shifts": [{"from": "free SiHCl3's Cl bonded to Si", "eV": {"r²SCAN": -3.21, "RPBE": -3.25, "PBEsol": -3.18}, "initial-state_part_in_r²SCAN_eV": -0.89, "final-state_part_in_r²SCAN_eV": -2.32}], "in_r²SCAN": {"bader_charge_without_and_with_the_hole_e": [-0.76, -0.07], "species'_gain_of_bader_electrons_with_the_hole": 0.49, "correction_for_the_hole's_images_already_included_eV": -0.07}}, {"line": "Al 2p3/2", "atom": "Al5", "which_is": "surface Al bonded to 6 Al, and to Cl of the species", "atoms_like_it_with_itself": 1, "bond_lengths_ang": {"Al": [2.83, 2.84, 2.85, 2.86, 2.86, 2.88], "species Cl": [2.2]}, "height_over_the_clean_face's_outermost_heavy_atom_ang": 0.4, "binding_energy_eV": {"r²SCAN": 73.03, "RPBE": 73.04, "PBEsol": 73.04}, "shifts": [{"from": "the substrate's own line", "eV": {"r²SCAN": 0.38, "RPBE": 0.4, "PBEsol": 0.39}, "initial-state_part_in_r²SCAN_eV": 0.31, "final-state_part_in_r²SCAN_eV": 0.07}], "in_r²SCAN": {"bader_charge_without_and_with_the_hole_e": [0.78, -0.45], "correction_for_the_hole's_images_already_included_eV": 0.0}}, {"line": "Al 2p3/2", "atom": "Al6", "which_is": "surface Al bonded to 9 Al, and to Cl of the species", "atoms_like_it_with_itself": 1, "bond_lengths_ang": {"Al": "2.78 to 2.94", "species Cl": [2.6]}, "height_over_the_clean_face's_outermost_heavy_atom_ang": 0.2, "binding_energy_eV": {"r²SCAN": 72.97, "RPBE": 73.0, "PBEsol": 73.0}, "shifts": [{"from": "the substrate's own line", "eV": {"r²SCAN": 0.32, "RPBE": 0.36, "PBEsol": 0.36}, "initial-state_part_in_r²SCAN_eV": 0.4, "final-state_part_in_r²SCAN_eV": -0.08}], "in_r²SCAN": {"bader_charge_without_and_with_the_hole_e": [0.34, -0.95], "correction_for_the_hole's_images_already_included_eV": 0.0}}, {"line": "Al 2p3/2", "atom": "Al7", "which_is": "surface Al bonded to 9 Al, and to Si of the species", "atoms_like_it_with_itself": 1, "bond_lengths_ang": {"Al": "2.83 to 2.95", "species Si": [2.49]}, "height_over_the_clean_face's_outermost_heavy_atom_ang": 0.2, "binding_energy_eV": {"r²SCAN": 72.54, "RPBE": 72.59, "PBEsol": 72.6}, "shifts": [{"from": "the substrate's own line", "eV": {"r²SCAN": -0.11, "RPBE": -0.05, "PBEsol": -0.04}, "initial-state_part_in_r²SCAN_eV": -0.14, "final-state_part_in_r²SCAN_eV": 0.03}], "in_r²SCAN": {"bader_charge_without_and_with_the_hole_e": [0.56, -1.0], "correction_for_the_hole's_images_already_included_eV": 0.0}}], "agreement_of_the_functionals": {"shifts_whose_sign_they_agree_on": 6, "shifts_whose_sign_they_disagree_on": 0, "other_shifts_within_0.1_eV_of_zero_in_one_or_more": 1, "their_mean_span": "0.09 eV, or 4% of the shifts' mean size"}, "clean_face's_top_atoms'_binding_energies_in_r²SCAN_eV": ["Al bonded to 9 Al, 0.0 Å deep: 72.58", "Al bonded to 12 Al, 2.3 Å deep: 72.63"], "structure": {"about": "In Å, with z along the outward normal. The atoms with lines are numbered, and the rest of the species and the slab's nearest atoms follow.", "cell_ang": [[11.281, 0.0, 0.0], [-5.641, 9.77, 0.0], [0.0, 0.0, 21.0]], "atoms": ["Si1 0.00 0.00 0.00", "Cl2 -1.82 2.75 -0.04", "Cl3 0.91 -1.99 0.13", "Cl4 1.48 1.20 0.83", "Al5 -1.78 2.77 -2.25", "Al6 1.07 -2.16 -2.46", "Al7 -0.35 0.30 -2.44", "H -1.04 -0.15 1.05", "Al 2.47 -4.57 -2.63", "Al 3.88 -2.14 -2.62", "Al 1.06 2.75 -2.64", "Al -0.37 -4.59 -2.62", "Al -0.36 5.20 -2.64", "Al 2.48 0.30 -2.66", "Al -4.61 2.74 -2.62", "Al -1.79 -2.15 -2.62", "Al -3.21 0.30 -2.63", "Al -0.34 -1.30 -4.87", "Al -1.75 1.14 -4.86", "Al 1.05 -3.75 -4.92", "Al 2.46 -1.34 -4.92", "Al 1.04 1.11 -4.91", "Al -3.16 3.55 -4.90", "Al -0.38 3.54 -4.91"]}, "run_times": ["the ground state of a slab in VASP, in PBEsol and then RPBE and then r²SCAN (69 atoms): 312 s on 16 vCPUs (AMD EPYC).", "a core hole of a slab in VASP, in PBEsol and then RPBE and then r²SCAN, 7 runs (69 atoms): 329 to 688 s each on 16 vCPUs (AMD EPYC, Intel Xeon)."]}